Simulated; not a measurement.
{"formula": "BaIrZn2Sn", "space_group": "P4/mmm", "property": "Mössbauer parameters", "of": {"nucleus": "119Sn"}, "method": {"name": "r²SCAN", "program": "dft", "known_error": "In our tests its isomer shifts missed 27 measured ones by 0.12 mm/s on average, and its splittings were typically a quarter off, and too large for tin(II)."}, "notes": ["The parameters are for atoms at rest. Velocities are for the γ ray of 23.87 keV. The splitting has the sign of eQVzz, for the excited level's tabulated quadrupole moment Q of −132 mb (Stone, IAEA, INDC(NDS)-0833, 2021).", "The isomer shift is against CaSnO₃ or SnO₂, from the density at the nucleus by a straight line that is fitted to the measured shifts of 27 sites. How well it ranks similar crystals hasn't been tested.", "Spin–orbit coupling is left out, which can move the gradients at and beside Ir and Sn. In our tests it moved some heavy elements' by next to nothing, and Bi's in Bi₂Se₃ by over half."], "values": {"sites": {"Sn": {"isomer_shift_mm_per_s": 2.03, "quadrupole_splitting_mm_per_s": 2.62, "Vzz_1e21_V_per_m2": -31.7, "asymmetry": 0, "Vzz_axis": "along c (towards a neighbouring Ir)"}}}, "structure": {"cell": {"a": 4.94, "c": 5.06}, "sites": [["Ba", "1a", 0, 0, 0], ["Ir", "1d", 0.5, 0.5, 0.5], ["Zn", "2e", 0, 0.5, 0.5], ["Sn", "1c", 0.5, 0.5, 0]], "relaxed_in": "r²SCAN", "starting_structure": "a calculated one from the Alexandria database"}, "ground_state": {"method": "r²SCAN", "program": "dft", "energy_above_hull_meV_per_atom": 124, "magnetic_order": "none"}, "notes_on_the_results": {"notes": ["By Löwdin's projections, Sn's valence shell holds 1.44 s and 2.96 p electrons, of which the p orbital along the axis of Vzz holds 1.12 electrons, and the two across it 0.92 each on average. These counts move charge from anions to cations, so they compare only between sites with like neighbours, and to about 0.03 electron. In our tests an imbalance of under 0.2 electron followed the gradient poorly. In a few test crystals an s electron was worth about +3.6 mm/s of shift, and a p electron −0.4."]}, "run_times": {"this_property": ["r²SCAN single point with electric field gradients, 2 runs (5 atoms): 20 s (1,458 k-points) and 37 s (3,136 k-points) on 4 vCPUs (AMD EPYC).", "r²SCAN single point (5 atoms, 686 k-points): 10 s on 4 vCPUs (AMD EPYC).", "Together these used 4.5 vCPU-minutes."]}}